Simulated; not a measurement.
{"formula": "OsSbSe", "space_group": "P2_1/c", "property": "point defect", "of": {"defect": "Se vacancy"}, "method": {"name": "HSE06 supercell at one k-point, with the atoms held where r²SCAN left them after a search in PBEsol, and corrected for its size", "program": "VASP 6.6.1, with our DFT code for the band gap and the permittivities, and pydefect 0.10.1 for the correction", "known_error": "Seven anion vacancies' levels were 0.5 eV from measured ones on average."}, "notes": ["Charges from +2 to −4 were calculated, in a supercell of 48 atoms whose images lie 9.5 Å apart. There, at one mean-value k-point, away from Γ, VASP relaxed 17 defect structures with PBEsol, and then, with r²SCAN, the best at each charge that the defect held. A relaxation stops, often at its first step in the second functional, once it is predicted to gain under 4 meV more in the first or 8 meV in the second, and that gain is counted. One that runs out of steps may have up to 50 meV left. The size correction (after Kumagai and Oba) uses a static permittivity of 24 to 26 by axis.", "Each charge's spin was chosen at a k-point that splits degenerate levels, and in PBEsol unless another came close there, so a higher one may be the true one.", "The remaining notes are on the crystal's structure and ground state.", "The gap in r²SCAN is typically 20 to 30% too narrow, by our tests.", "With spin–orbit coupling a gap in r²SCAN is usually too narrow, so it needn't be nearer the real one than the gap without."], "caution": "Some of these results are doubtful; see the notes after them.", "values": {"host_band_gap_eV": 1.79, "stable_charges": [1, 0, -1, -2], "further_charges_may_be_stable": true, "transition_levels": [{"charges": "+1/0", "above_valence_band_eV": 0.61, "below_conduction_band_eV": 1.18}, {"charges": "0/-1", "above_valence_band_eV": 0.69, "below_conduction_band_eV": 1.1}, {"charges": "-1/-2", "above_valence_band_eV": 0.89, "below_conduction_band_eV": 0.9}]}, "structure": {"cell": {"a": 6.414, "b": 6.338, "c": 6.454, "beta": 112.8}, "sites": [["Os", "4e", 0.2131, 0.0053, 0.2001], ["Sb", "4e", 0.3553, 0.635, 0.121], ["Se", "4e", 0.1502, 0.1331, 0.8175]], "relaxed_in": "r²SCAN", "starting_structure": "a calculated one from the Materials Project"}, "ground_state": {"method": "r²SCAN", "program": "our DFT code", "energy_above_hull_meV_per_atom": 0, "magnetic_order": "none"}, "notes_on_the_results": {"notes": ["VASP then ran HSE06 on seven of the defect's structures and on the perfect cell, with the atoms held. Those are the states that were stable in r²SCAN or might become so, and the hybrid hasn't tested any other charge. The valence-band top is the perfect cell's highest level, moved by r²SCAN's step from its k-point to the true top, and the gap of 1.8 eV is HSE06's by our DFT code. These values leave out spin–orbit coupling, which narrows the ground state's gap by 0.12 eV.", "A carrier is widely spread in the hybrid. In so small a cell its exchange with itself and the size correction then make its level too deep, so that isn't settled.", "A charge of −3 isn't counted, since its last carriers are probably the band's own, which only so small a cell holds near the defect.", "As the Fermi level rises through the gap, the defect's charge seems to go from +1 to 0, then −1, then −2, then −3. (+1/0) lies 0.61 eV above the valence-band top and 1.18 eV below the conduction-band bottom. (0/−1) lies 0.69 eV above the valence-band top and 1.10 eV below the conduction-band bottom. (−1/−2) lies 0.89 eV above the valence-band top and 0.90 eV below the conduction-band bottom. (−2/−3) isn't settled, and came out 1.67 eV above the valence-band top and 0.13 eV below the conduction-band bottom.", "Counting from the valence-band top, the study from r²SCAN's energies, in the same gap, has (+2/0) at 0.31 eV; (0/−1) at 0.68 eV; (−1/−2) at 0.97 eV. Not all of that study's levels are settled.", "At a charge of 0, with two unpaired electrons and 61% of the atoms' spin on two Os, its 3 nearest Os (at first 2.45 to 2.50 Å away) move about 0.1 Å outwards, and its nearest Sb (at first 2.74 Å away) moves by under 0.05 Å on average. At a charge of −1, with one unpaired electron and 78% of the atoms' spin on two Os, its 3 nearest Os (at first 2.45 to 2.50 Å away) move about 0.1 Å outwards, and its nearest Sb (at first 2.74 Å away) moves about 0.35 Å inwards. At a charge of +1, with one unpaired electron and 76% of the atoms' spin on two Os, its 3 nearest Os (at first 2.45 to 2.50 Å away) move about 0.1 Å outwards, and its nearest Sb (at first 2.74 Å away) moves about 0.15 Å outwards. At a charge of −2, its 3 nearest Os (at first 2.45 to 2.50 Å away) move about 0.15 Å outwards, and its nearest Sb (at first 2.74 Å away) moves about 0.4 Å inwards. At a charge of −3, with one unpaired electron, its 3 nearest Os (at first 2.45 to 2.50 Å away) move about 0.1 Å outwards, and its nearest Sb (at first 2.74 Å away) moves about 0.45 Å inwards.", "At a charge of −3 a carrier has a wide orbital, which in so small a cell gains up to 0.14 eV too much by exchange with itself, so it may be bound that much less.", "This method has missed carriers that trap themselves on low-spin Co in its oxides, so it may miss one on Os here, and a level near a band edge may in truth be deeper. That near the conduction-band bottom, and at so high a charge, (−2/−3) may not lie in the gap at all, given the error of the correction for the cell's size.", "In r²SCAN another spin lay about as low at a charge of 0. The hybrid wasn't run with that spin, so such a charge may be more stable than it seems here.", "The charges 0 and −1 are stable by 0.10 eV at most, which is within this method's error, so they may not all be stable."]}, "run_times": {"this_property": ["Our DFT code, r²SCAN single point (12 atoms, 40 k-points): 10 s on 4 vCPUs (Intel Xeon).", "Our DFT code, HSE06 single point with band energies (12 atoms, 72 k-points, bands at 7 k-points): 4.8 min on 16 vCPUs (Intel Xeon).", "Our DFT code, r²SCAN single point with band energies (12 atoms, 80 k-points, bands at 4 k-points): 17 s on 4 vCPUs (Intel Xeon).", "Our DFT code, r²SCAN DFPT Γ-point phonons, permittivity and Born charges with their ground state (12 atoms, 96 k-points, further k-points of its own for the field's response): 1.8 min on 16 vCPUs (Intel Xeon).", "pydefect, finite-size charge corrections, 27 runs: 2 to 3 s each on 4 vCPUs (AMD EPYC), summing to 57 s.", "Its runs, timed or not, include those on the perfect crystal, and the semilocal search for the defect's structures."]}}